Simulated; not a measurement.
{"step": "Ru(C6H6)(chd)* → Ru(cyclo[CCHCHCHCHCH])(chd)* + H*", "covered_by": "NH*, 10 in the cell, or 5.9 a nm²", "abbreviations": {"chd": "1,3-cyclohexadiene, C6H8", "C6H6": "benzene, C6H6"}, "face": "Ru(10-15)", "about": "Part of a network of reactions for the thermal atomic layer deposition of Ru on itself. The slab was cut from the crystal at rev-vdW-DF2's lattice (a = 2.711, c = 4.276 Å), and is 7.2 Å thick, with its lowest 50% of atoms held. It has narrow (0001) terraces, between steps of both close-packed sorts. In rev-vdW-DF2's tests of this slab with Cl, CO and an adatom, a finer k-mesh than the energies' moved an energy of adsorption by up to 0.01 eV (0.6%), a wider cell (where the site was the same) by 0.01 eV (0.6%), and more held layers by 0.13 eV (7.0%), where the percentages are of those energies' mean size.", "method": "Plane-wave PAW DFT in our DFT code. rev-vdW-DF2 made the structures and vibrations, from starts that learned potentials proposed, and r²SCAN+rVV10, optB88-vdW and RPBE are single points on those structures. optB88-vdW is close kin to rev-vdW-DF2, so their agreement shows little. RPBE has no dispersion, so it binds large fragments too weakly, to the slab and to each other. A star marks what is adsorbed. Energies are electronic, with no zero-point energy unless they say so. PET-MAD ran with D3 dispersion. The slab is Ru100, with its lowest 50 atoms held, in a cell of 1.69 nm² by 25 Å, with a dipole correction. Its k-mesh is 2×2 shifted for structures and 2×2 shifted for energies, which are extrapolated from a Gaussian smearing of 0.2 eV. Each energy had a search for lower electronic states. rev-vdW-DF2's also tested for a magnet, and the other methods have spin only where it found one. In a bond or a structure the slab's atoms are marked (s) and the layer's (l), and z is from the slab's highest atom under the layer alone. Atoms count as bonded within 1.22 times the sum of their covalent radii plus 0.1 Å, and hollows of different stacking aren't told apart. Wavenumbers are with the slab held still, so by the reduced mass the stretch of a bond to one of its atoms is too low, by up to about half where that atom is much the lighter. The layer is held still too, so the stretch of a heavy atom's bond to one of its light atoms can be several times too low. The layer's copies are spectators, and whatever the equation names is added to them. Every structure has that same count, which stay whole on the slab but are arranged anew, and its energy is taken against the layer alone, as its own search arranged it, which needn't be the lowest way. What is added can squeeze the spectators into the rest of a small cell, which can cost more than on a wide face at this coverage. Only a metal atom that is added, bare or in a complex, may bond to spectators, and not if one of its ligands is their like. Any other bond to one counts as another species, and so as another step. Whether such a layer would form, or last at a process's temperature, isn't tested here. Each reactant and product is at its lowest found, in a cell of its own with the whole layer. But Ru(C6H6)(chd)* was sought by landing the free molecule, so a lower form may lie behind a barrier. A path may pass through such a form, and the values still count from the given one.", "the_layer_alone_in_rev-vdW-DF2": {"copies_by_their_bonds": {"N to 3 Ru": 8, "N to 4 Ru": 2}}, "search": "The learned potential PET-MAD began 18 scans and 40 guesses with the bonds half made, tried tops in 64 further arrangements of the spectators, and refined the lowest. DFT tried 2 of its lowest paths, and a lower one may exist. Moves between sites, of the spectators too, are taken to be faster than the step.", "known_errors": ["Against 15 barriers of small molecules on Ru, Rh, Ir and NiAl, derived from measurements (three are those of functionals that match molecular beams, one of them RPBE), the mean absolute error was 0.41 eV (46% of the mean size) in rev-vdW-DF2, 0.50 (55%) in r²SCAN+rVV10, 0.35 (39%) in optB88-vdW and 0.16 (18%) in RPBE. On average rev-vdW-DF2 put the 7 from the gas 0.56 eV (77%) too low, the 5 splittings on the surface 0.29 eV (31%) too low and the 3 recombinations 0.28 eV (22%) too high. In rev-vdW-DF2, 29 differences between them of over 0.2 eV (0.87 on average) were 58% off, and 86% had the right sign. So rev-vdW-DF2 missed our pass mark (0.2 eV and 25%, with differences under 50% off and 85% right in sign). RPBE met it. Trends between faces are barely tested. No measured case had a halogen, a precursor or a large ligand, or was on Mo or a silicide.", "In all 26 whole reactions that were checked against tabulated enthalpies (of metal halides, carbonyls and RuO₄), all four methods put the way from the gaseous precursor to the film too far uphill, by a mean 1.6 to 1.9 eV a molecule (47% to 57% of the mean size). Their spread doesn't show this error, and how it's shared among the steps is unknown.", "That check is of clean faces. Among spectators only two values were checked, water's binding among O on Ru and CO's barrier to burning among O on Rh (with 0.44 of a layer, against the measured 0.5), and the mean absolute error was 0.18 eV (20% of the mean size) in rev-vdW-DF2, 0.33 (37%) in r²SCAN+rVV10, 0.18 (21%) in optB88-vdW and 0.27 (30%) in RPBE. These are too few for a pass.", "A lower arrangement may exist. A fragment that is no step's reactant has seldom had such a start.", "Of 161 random states and tops on covered faces, a search twice as long from another seed found one lower by over 0.1 eV for 29 (18%), by 1.12 eV at most, and only a higher one for 25. It found one for 1 of the 2 that had none.", "In 14 random cases with no spin in the narrower cells, VASP's r²SCAN+rVV10 gave the saddles' heights over their two ends within 0.008 eV of this program's on average (1.0% of their mean size), and 0.04 eV at worst."], "outcome": "The top is a saddle that was converged on DFT's forces, with a negative curvature along its mode. DFT relaxations from its two sides gave the structures before and after it. Those could stop at 0.05 eV/Å, so either may be a shelf and no true minimum.", "top_above_the_reactants_eV": {"covered": {"rev-vdW-DF2": 0.61, "r²SCAN+rVV10": 0.66, "optB88-vdW": 0.66, "RPBE": 0.83, "range": "0.22 eV, 32% of their mean size (0.05 eV without RPBE)"}, "clean": {"rev-vdW-DF2": 0.24, "r²SCAN+rVV10": 0.24, "optB88-vdW": 0.28, "RPBE": 0.28}}, "top_above_the_free_molecule_eV": {"covered": {"rev-vdW-DF2": -1.47, "r²SCAN+rVV10": -1.77, "optB88-vdW": -1.45, "RPBE": 1.46, "range": "3.23 eV, 210% of their mean size (0.32 eV without RPBE)", "signs": "differ, but only by RPBE's"}, "clean": {"rev-vdW-DF2": -3.84, "r²SCAN+rVV10": -4.44, "optB88-vdW": -3.51, "RPBE": -0.75}}, "rise_of_the_top_from_the_clean_face_eV": {"rev-vdW-DF2": 2.37, "r²SCAN+rVV10": 2.67, "optB88-vdW": 2.06, "RPBE": 2.21, "range": "0.61 eV, 26% of their mean size (0.61 eV without RPBE)", "signs": "agree"}, "entrance": "PET-MAD pressed the molecule through the layer onto the slab and lifted it off in several ways, and DFT relaxed only the highest point of the lowest one or two, with the height of its centre held and springs that keep its bonds from stretching far, which can raise it. A point whose layer then moved by over 0.8 Å is passed over, so the easiest way in may be lower. It lay 4.3 Å from the slab, and at -0.29 eV against the free molecule in rev-vdW-DF2. So no clear barrier over the gas was seen, but the potential may hide one further in.", "rates": {"about": "By transition-state theory, at kT/h over the highest in free energy of the top and the two sides, with no tunnelling, diffusion or count of equivalent paths. Where two fragments meet, a constant is per site, and is to be multiplied by both coverages. The adsorbate's atoms vibrate harmonically on a rigid slab, with imaginary modes and those under 50 cm⁻¹ raised to that, which understates the entropy of what is loosely bound. They leave out the layer's own vibrations and the entropy of its arrangements. The products apart have no energy here, so no rise to them is counted.", "°C": [200, 300, 400], "forward": {"rev-vdW-DF2_zero_point_change_to_the_top_eV": -0.2, "rev-vdW-DF2_prefactor_over_the_top_at_300_°C_per_s": "2.9e+12", "log10_rate_constant_per_s": {"rev-vdW-DF2": [8.0, 8.9, 9.5], "r²SCAN+rVV10": [7.5, 8.4, 9.1], "optB88-vdW": [7.5, 8.4, 9.1], "RPBE": [5.7, 6.9, 7.8], "range": [2.3, 2.0, 1.7], "range_without_RPBE": [0.5, 0.5, 0.4]}}, "from_the_gas": {"about": "Of an ideal gas that is trapped at every collision, and then either leaves or takes this step, on 15 sites a nm². It assumes a free way to where the path begins, which may be a ready hole in the layer, so the real chance may be orders of magnitude lower.", "collisions_per_site_and_s_at_10_Pa": [5000.0, 4600.0, 4200.0], "log10_chance_per_collision_if_the_way_in_is_free": {"rev-vdW-DF2": [0.0, 0.0, 0.0], "r²SCAN+rVV10": [0.0, 0.0, 0.0], "optB88-vdW": [0.0, 0.0, 0.0], "RPBE": [-20.4, -17.9, -16.1], "range": [20.4, 17.9, 16.1], "range_without_RPBE": [0.0, 0.0, 0.0]}}}, "in_rev-vdW-DF2": {"apart": {"Ru(C6H6)(chd)*": "Ru to 4 Ru; C to 1 Ru (×4)"}, "along_the_path": {"before": {"eV_against_the_top_on_the_structures_mesh": -0.42, "parting_C22–H23_Å": 1.15, "bonded": "Ru to 5 Ru; C to 1 Ru (×4); C to 3 Ru; H to 1 Ru"}, "top": {"eV_against_the_top_on_the_structures_mesh": 0.0, "parting_C22–H23_Å": 1.65, "bonded": "Ru to 5 Ru; C to 1 Ru (×4); C to 3 Ru; H to 1 Ru"}, "after": {"eV_against_the_top_on_the_structures_mesh": -0.11, "parting_C22–H23_Å": 2.16, "bonded": "Ru to 5 Ru; C to 1 Ru (×4); C to 3 Ru; H to 1 Ru"}}, "at_the_top": {"bonds_to_the_slab_Å": {"Ru1–Ru(s)": [2.71, 2.73, 2.78, 2.81, 2.84], "C16–Ru(s)": [2.29], "C18–Ru(s)": [2.13], "C20–Ru(s)": [2.28], "C22–Ru(s)": [2.12, 2.27, 2.47], "H23–Ru(s)": [1.65], "C24–Ru(s)": [2.17]}, "own_bonds_Å": {"Ru1–C2": 2.2, "Ru1–C4": 2.19, "C2–C4": 1.43, "Ru1–C6": 2.27, "C4–C6": 1.43, "C6–C8": 1.51, "C8–C11": 1.54, "Ru1–C14": 2.29, "C2–C14": 1.42, "C11–C14": 1.51, "C16–C18": 1.48, "C18–C20": 1.43, "C20–C22": 1.46, "C22–C24": 1.47, "Ru1–C26": 2.24, "C16–C26": 1.48, "C24–C26": 1.48}, "bader_charge_e": -0.62, "bader_charges_e": {"Ru1": 0.37, "C2": -0.12, "C4": -0.12, "C6": -0.1, "C8": 0.05, "C11": 0.05, "C14": -0.1, "C16": -0.09, "C18": -0.1, "C20": -0.1, "C22": -0.24, "C24": -0.14, "C26": -0.1}, "work_function_eV": {"the_layer_alone": 3.76, "with_it": 3.46}, "wavenumbers_cm-1": "704i 80 88 113 121 133 150 163 207 222 247 263 273 304 316 326 353 416 450 523 529 537 552 562 571 573 607 688 765 775 789 810 830 843 851 854 857 873 880 885 935 953 964 993 995 1000 1027 1085 1088 1112 1122 1148 1184 1211 1233 1236 1278 1285 1301 1305 1320 1373 1374 1405 1415 1446 1455 1845 2838 2893 2909 2935 2954 2965 2977 2986 2990 3007 3008 3023 3085", "to_the_nearest_spectators_Å": ["H25–N(l) 2.43", "H21–H(l) 2.54", "H5–N(l) 2.67"], "structure_Å": "Ru1 0.00 0.00 0.81; C2 -1.68 1.05 1.77; H3 -2.48 1.58 1.23; C4 -0.46 1.71 2.11; H5 -0.27 2.74 1.78; C6 0.47 0.91 2.83; H7 1.48 1.32 2.93; C8 0.00 0.07 4.00; H9 -0.08 0.71 4.89; H10 0.76 -0.69 4.24; C11 -1.35 -0.59 3.67; H12 -2.14 -0.21 4.34; H13 -1.32 -1.68 3.84; C14 -1.77 -0.29 2.24; H15 -2.60 -0.91 1.87; C16 2.14 -1.58 1.78; H17 2.35 -0.89 2.61; C18 3.07 -2.73 1.76; H19 3.79 -2.83 2.59; C20 2.71 -3.92 1.06; H21 3.27 -4.84 1.28; C22 1.36 -4.12 0.53; H23 1.03 -5.68 0.93; C24 0.33 -3.23 1.08; H25 -0.49 -3.73 1.61; C26 0.71 -1.93 1.69; H27 0.21 -1.84 2.65; Ru(s) -0.52 1.15 -1.62; Ru(s) 0.76 -1.22 -1.60; Ru(s) -1.83 -1.10 -0.86; Ru(s) 1.46 2.16 -0.15; Ru(s) 2.70 -0.27 -0.01; Ru(s) 4.13 -2.54 -0.08; Ru(s) 2.09 -3.61 -1.56; Ru(s) 0.76 -5.74 -0.70; Ru(s) -0.54 -3.45 -0.89; N(l) -2.76 -4.55 1.28; H(l) 3.98 -7.24 0.84; N(l) 1.88 3.91 0.72"}}, "notes": ["In RPBE the reactant lies above the free molecule at this structure, so barriers and rates from that state mean little there."], "doubts": ["Some of these results are doubtful; see the notes after them."], "notes_on_the_results": {"doubts": ["Ru(C6H6)(chd)* on the clean face has a ring that lies on the slab, and holds its Ru by only one carbon, so it's well on the way to splitting.", "In rev-vdW-DF2 2 of 4 starts of Ru(C6H6)(chd)* on the clean face didn't stay as they were. The lowest of those became Ru(chd)* + C6H6*, 0.92 eV below the given state, which may be short-lived."]}, "run_times": ["a search for a fragment's layers with the learned potential PET-MAD (170 atoms): 4,888 s on 16 vCPUs (AMD EPYC).", "anneals by molecular dynamics, and relaxations with a learned potential, and not DFT (120 atoms): 128 s on one shared H100.", "relaxations with a learned potential, and not DFT (120 atoms): 1 s on one shared H100.", "rev-vdW-DF2 relaxation of a slab in our DFT code, 5 runs (120 atoms): 208 to 548 s each on 16 vCPUs (AMD EPYC, Intel Xeon).", "rev-vdW-DF2 single point on a slab in our DFT code, with a search for lower electronic states, 4 runs (120 to 147 atoms): 63 to 780 s each on 16 vCPUs (AMD EPYC).", "a search for a fragment's poses with the learned potential PET-MAD (127 atoms): 1,795 s on 16 vCPUs (AMD EPYC).", "a search for a step's saddles with the learned potential PET-MAD, 2 runs (127 to 147 atoms): 1,308 to 1,588 s each on 16 vCPUs (AMD EPYC, Intel Xeon).", "a search for a fragment's poses among spectators with the learned potential PET-MAD (147 atoms): 2,023 s on 16 vCPUs (Intel Xeon).", "rev-vdW-DF2 search for a saddle and its ends in our DFT code, with the learned potential PET-MAD choosing the steps (147 atoms): 2,660 s on 16 vCPUs (Intel Xeon).", "r²SCAN+rVV10 single point on a slab in our DFT code, with a search for lower electronic states, 2 runs (120 to 147 atoms): 257 to 427 s each on 16 vCPUs (AMD EPYC).", "optB88-vdW single point on a slab in our DFT code, with a search for lower electronic states, 2 runs (120 to 147 atoms): 94 to 95 s each on 16 vCPUs (AMD EPYC).", "RPBE single point on a slab in our DFT code, with a search for lower electronic states, 2 runs (120 to 147 atoms): 59 to 87 s each on 16 vCPUs (AMD EPYC, Intel Xeon).", "rev-vdW-DF2 force constants of an adsorbate by finite differences in our DFT code, 5 runs (147 atoms): 1,523 to 3,964 s each on 16 vCPUs (AMD EPYC, Intel Xeon)."]}